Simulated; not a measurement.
{"formula": "Ba2AgTeO6", "space_group": "Fm-3m", "property": "a calculation that gave no result", "of": {"calculation": "the spins' linear response", "settings": {"transition": "Curie", "functional": "r2SCAN"}}, "method": {"name": "the spins' linear response, for the crystal as relaxed in r²SCAN", "program": "dft"}, "notes": ["The remaining notes are on the crystal's structure and ground state.", "Without a U, r²SCAN can turn an insulating oxide or halide with moments into a metal.", "r²SCAN can give a metal moments that are too large, or that the real one lacks, and can choose the wrong order."], "caution": "The crystal's structure or ground state is in some doubt; see the notes after the results.", "structure": {"cell": {"a": 8.353}, "sites": [["Ag", "4a", 0, 0, 0], ["Ba", "8c", 0.25, 0.25, 0.25], ["Te", "4b", 0.5, 0.5, 0.5], ["O", "24e", 0.2681, 0, 0]], "relaxed_in": "r²SCAN", "starting_structure": "a calculated one from the Alexandria database"}, "ground_state": {"method": "r²SCAN", "program": "dft", "energy_above_hull_meV_per_atom": 7, "magnetic_order": "ferromagnetic", "kind_of_order_is_decided_in_this_method": false}, "notes_on_the_results": {"notes": ["The calculation in r²SCAN gave no ordering temperature. On the response's finer mesh some of its spins lose over half of their moment, which makes it another magnetic state, so there are no values.", "The remaining notes are on the crystal's structure and ground state.", "The crystal lies 7 meV per atom above another structure of this formula, one from our own calculations in space group I4/m.", "The magnetic order is undecided, since the lowest states are too close to rank with confidence."]}, "run_times": {"this_calculation": ["r²SCAN single point (10 atoms, 5×5×5 k-mesh, spin-polarised, light settings): 9 s on 4 vCPUs (Intel Xeon).", "r²SCAN single point with exchange couplings (10 atoms, 9×9×9 k-mesh, spin-polarised): 2.6 min on 16 vCPUs (Intel Xeon).", "Together these used 42 vCPU-minutes."]}}